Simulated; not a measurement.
{"formula": "Ti2GeSi3", "space_group": "Pmmn", "property": "band gap", "method": {"name": "HSE06, without phonons or spin–orbit coupling", "program": "dft", "known_error": "In our tests HSE06 closed several narrow gaps, of up to 0.3 eV, and an optical one of 0.75 eV. A zero can also be false where the real crystal has a lower symmetry."}, "structure": {"origin_choice": 2, "cell": {"a": 3.553, "b": 3.582, "c": 13.816}, "sites": [["Ti", "2a", 0.25, 0.25, 0.1443], ["Ti", "2b", 0.25, 0.75, 0.3567], ["Ge", "2a", 0.25, 0.25, 0.8074], ["Si", "2a", 0.25, 0.25, 0.4999], ["Si", "2b", 0.25, 0.75, 0], ["Si", "2b", 0.25, 0.75, 0.6856]], "relaxed_in": "r²SCAN", "starting_structure": "an ordered model of a disordered alloy, made by putting other elements into a structure from the Materials Project or the Crystallography Open Database and relaxing it with the learned potential PET-OMat"}, "values": {"band_gap_eV": 0.0}, "ground_state": {"method": "r²SCAN", "program": "dft", "energy_above_hull_meV_per_atom": 38, "band_gap_eV": 0.0, "magnetic_order": "none"}, "run_times": {"this_property": ["HSE06 single point with band energies (12 atoms, 98 k-points, bands at 12 k-points): 3.2 min on 16 vCPUs (AMD EPYC)."]}}